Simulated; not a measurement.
{"formula": "K6Si2O7", "space_group": "P2_1/c", "property": "point defect", "of": {"defect": "As on Si's site"}, "method": {"name": "HSE06 supercell at one k-point, with the atoms held where r²SCAN left them after a search in PBEsol, and corrected for its size", "program": "VASP 6.6.1, with our DFT code for the band gap and the permittivities, and pydefect 0.10.1 for the correction"}, "notes": ["Charges from +1 to −1 were calculated, in a supercell of 60 atoms whose images lie 10.9 Å apart. There, at one mean-value k-point, away from Γ, VASP relaxed twelve defect structures with PBEsol, and then, with r²SCAN, the best at each charge that the defect held. A relaxation stops, often at its first step in the second functional, once it is predicted to gain under 4 meV more in the first or 8 meV in the second, and that gain is counted. One that runs out of steps may have up to 50 meV left. The size correction (after Kumagai and Oba) uses a static permittivity of 6.3 to 7.8 by axis.", "Only the nearest neighbours are listed, so longer bonds may be left out.", "The remaining notes are on the crystal's structure and ground state.", "The gap in r²SCAN is typically 20 to 30% too narrow, by our tests."], "caution": "Some of these results are doubtful; see the notes after them.", "values": {"host_band_gap_eV": 5.25, "stable_charges": [1, -1], "transition_levels": [{"charges": "+1/-1", "above_valence_band_eV": 3.43, "below_conduction_band_eV": 1.82}]}, "structure": {"cell": {"a": 6.436, "b": 8.87, "c": 10.855, "beta": 124.88}, "sites": [["K", "4e", 0.1028, 0.2179, 0.2224], ["K", "4e", 0.2931, 0.5262, 0.0454], ["K", "4e", 0.4708, 0.149, 0.0857], ["Si", "4e", 0.174, 0.636, 0.6263], ["O", "2a", 0, 0, 0], ["O", "4e", 0.0054, 0.2147, 0.4346], ["O", "4e", 0.2391, 0.5818, 0.7878], ["O", "4e", 0.4279, 0.6589, 0.6287]], "relaxed_in": "r²SCAN", "starting_structure": "a measured one from the Crystallography Open Database"}, "ground_state": {"method": "r²SCAN", "program": "our DFT code", "energy_above_hull_meV_per_atom": 0, "magnetic_order": "none"}, "notes_on_the_results": {"notes": ["VASP then ran HSE06 on three of the defect's structures and on the perfect cell, with the atoms held. Those are the states that were stable in r²SCAN or might become so, and the hybrid hasn't tested any other charge. The valence-band top is the perfect cell's highest level, moved by r²SCAN's step from its k-point to the true top, and the gap of 5.3 eV is HSE06's by our DFT code.", "As the Fermi level rises through the gap, the defect's charge goes from +1 to −1. (+1/−1) lies 3.43 eV above the valence-band top and 1.82 eV below the conduction-band bottom. It takes more than one electron at once (negative U), and there the charge 0 lies 0.36 eV higher.", "Counting from the valence-band top, the study from r²SCAN's energies, in the same gap, has (+1/−1) at 3.32 eV.", "At a charge of +1, it has 4 O at 1.68 to 1.75 Å, where Si had 4 O at 1.62 to 1.68 Å. At a charge of −1, it has 3 O at 1.79 Å, where Si had 4 O at 1.62 to 1.68 Å (of which 1 O is now 2.66 Å away), and lies 0.3 Å off the site, and one O atom has moved 1.3 Å away from the defect's site.", "HSE06 often makes so wide a gap too narrow, by a few tenths of an eV or, in the widest, by over 2 eV, so levels may lie further from one edge or both than is given, and one just inside the true gap may be missed."], "on_the_method": {"known_error": "Twenty donors' levels were 0.13 eV from measured ones on average, but the eight deeper than 0.1 eV were 0.3 off and the worst 1.2."}}, "run_times": {"this_property": ["Our DFT code, r²SCAN single point (30 atoms, 24 k-points): 13 s on 4 vCPUs (AMD EPYC).", "Our DFT code, HSE06 single point (30 atoms, 12 k-points): 91 s on 16 vCPUs (AMD EPYC).", "Our DFT code, r²SCAN single point with band energies (30 atoms, 40 k-points, bands at 4 k-points): 10 s on 16 vCPUs (AMD EPYC).", "Our DFT code, r²SCAN DFPT Γ-point phonons, permittivity and Born charges with their ground state (30 atoms, 24 k-points, further k-points of its own for the field's response): 84 s on 16 vCPUs (AMD EPYC).", "pydefect, finite-size charge corrections, 13 runs: 2 s each on 4 vCPUs, summing to 26 s.", "Its runs, timed or not, include those on the perfect crystal, and the semilocal search for the defect's structures."]}}